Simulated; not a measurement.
{"formula": "Y2BC", "space_group": "C2/m", "property": "relaxed structure and formation energy", "method": {"name": "r²SCAN+rVV10", "program": "dft", "known_error": "On layered crystals in our tests, it missed measured formation enthalpies by 0.08 eV per atom and volumes by 1.9% on average. Its competing phases and elements may have used one too. Put on one zero, their energies agreed within 0.13 meV per atom in nine of ten, but about one magnetic run in fifty ended in another state."}, "notes": ["A learned potential took the relaxation's first steps, and DFT finished it. No distortion of lower symmetry was looked for, except any that an order of spins or orbitals brings, so the crystal may be unstable against one.", "The hull is built from a list of measured and predicted phases of these elements, in the same method. Most of those were relaxed by a learned potential and then loosely by DFT, which in a few left the potential's cell as it was.", "In our tests the cohesive energies of 22 transition metals missed by 0.4 eV per atom on average, and a compound carries its elements' errors in proportion.", "The states at the Fermi level are averaged over about 0.1 eV.", "A label such as Y1 counts that element's sites, in the structure's order.", "Our list of phases has no other structure of this formula, so none was compared."], "caution": "Some of these results are doubtful; see the notes after them.", "structure": {"cell": {"a": 12.222, "b": 3.525, "c": 9.186, "beta": 130.09}, "sites": [["Y", "4i", 0.0628, 0, 0.3601], ["Y", "4i", 0.2993, 0, 0.8875], ["B", "4i", 0.4192, 0, 0.3905], ["C", "4i", 0.3739, 0, 0.1954]], "relaxed_in": "r²SCAN+rVV10", "before_relaxation": {"source": "a guess, made by putting other elements into another crystal's structure, and relaxing or resizing it with learned potentials", "space_group": "C2/m", "cell": {"a": 12.052, "b": 3.58, "c": 9.175, "beta": 129.45}, "sites": [["Y", "4i", 0.0626, 0, 0.3545], ["Y", "4i", 0.2981, 0, 0.8869], ["B", "4i", 0.4219, 0, 0.3918], ["C", "4i", 0.3739, 0, 0.1966]]}}, "values": {"formation_energy_eV_per_atom": -0.535, "energy_above_hull_meV_per_atom": 9, "cohesive_energy_eV_per_atom": 6.21, "band_gap_eV": 0.0, "states_at_fermi_level_per_eV_per_atom": 0.4, "unenhanced_sommerfeld_coefficient_mJ_per_K2_per_mol_of_atoms": 0.95, "density_g_per_cm3": 4.4, "volume_Å3_per_atom": 18.92, "magnetic_order": "none", "kind_of_order_is_decided_in_this_method": false, "list_of_orders": [{"order": "parallel spins", "energy_meV_per_magnetic_atom": 0}, {"order": "no moments", "energy_meV_per_magnetic_atom": 8.1}], "dimensions_of_bonding": 2, "is_polar": false, "nearest_neighbours_Å": {"B–C": 1.5, "Y–C": 2.35}, "neighbours": {"Y1": "2 C at 2.50 Å, 4 B (2 at 2.63 and 2 at 2.79 Å) and 3 Y (1 at 3.43 and 2 at 3.52 Å)", "Y2": "3 C (1 at 2.35 and 2 at 2.47 Å), 2 B at 2.82 Å and 5 Y (1 at 3.43, 2 at 3.47 and 2 at 3.52 Å)", "B": "1 C at 1.50 Å, 1 B at 1.68 Å (C–B–B 133°) and 6 Y (2 at 2.63, 2 at 2.79 and 2 at 2.82 Å)", "C": "1 B at 1.50 Å and 5 Y (1 at 2.35, 2 at 2.47 and 2 at 2.50 Å)"}, "lowest_mixture_of_other_formulas": [{"formula": "Y2C", "space_group": "R-3m", "share_of_atoms": 0.429, "formation_energy_eV_per_atom": -0.428, "structure_is_from": "the Materials Project"}, {"formula": "YB2", "space_group": "P6/mmm", "share_of_atoms": 0.321, "formation_energy_eV_per_atom": -0.653, "structure_is_from": "the Materials Project"}, {"formula": "Y3BC3", "space_group": "Cmcm", "share_of_atoms": 0.25, "formation_energy_eV_per_atom": -0.603, "structure_is_by_analogy": true}], "energy_above_that_mixture_meV_per_atom": 9}, "notes_on_the_results": {"notes": ["Through its 2 C, Y1 shares an edge with 1 Y, and corners with 6 Y (Y–C–Y 90 to 165°). Through its 3 C, Y2 shares edges with 3 Y, and corners with 6 Y (Y–C–Y 91 to 165°). That count leaves out B.", "The strongest bonds, judged by their lengths, form layers, and the shortest contact between those is Y–Y at 3.91 Å.", "The formation energy is relative to hcp Y (ferromagnetic in r²SCAN+rVV10, unlike the real metal; the moments lower that metal by about 40 meV per Y atom), α-rhombohedral B and graphite.", "The relaxed crystal is itself among the listed phases, one built by analogy with a form of Nd₂BC.", "The magnetic order is undecided, since the lowest states are too close to rank with confidence. One of them has a net moment of 0.3 μB per formula unit, and the values are for another.", "This is the lowest state found from seven collinear starts. The list's distances and energies, per magnetic atom, are from rougher runs with fewer k-points, on the structure relaxed from parallel spins. With the two compared states relaxed and with the full k-points, this state lies 0.3 meV per magnetic atom below parallel spins. The atoms that count as magnetic here are half of the Y."]}, "run_times": {"relaxation_and_ground_state": ["The learned potential PET-MAD, first guess at the structure, which DFT may not use (8 atoms): 13 s on 4 vCPUs (Intel Xeon).", "r²SCAN+rVV10 single point, 2 runs (8 atoms): 12 s (240 k-points, light settings) and 19 s (81 k-points, spin-polarised) on 4 vCPUs (AMD EPYC).", "r²SCAN+rVV10 single point, 9 runs: from 9 s (8 atoms, 240 k-points, spin-polarised, light settings) to 33 s (16 atoms, 120 k-points, spin-polarised, light settings) on 16 vCPUs (AMD EPYC), summing to 2.9 min.", "r²SCAN+rVV10 relaxation, 2 runs (8 atoms, 300 k-points, 6 steps): 12 s and 29 s (spin-polarised) on 16 vCPUs (AMD EPYC).", "r²SCAN+rVV10 single point with band energies (8 atoms, 375 k-points, bands at 377 k-points): 9 s on 16 vCPUs (AMD EPYC).", "Together these used 62 vCPU-minutes."]}}